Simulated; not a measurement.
{"material": "amorphous Hf₇₂Al₂₈ oxynitride with 50% N", "nominal_atomic_percent": {"Al": 11.25, "Hf": 28.94, "N": 29.9, "O": 29.9}, "how_its_cells_were_made": "The learned potential PET-MAD-S 1.6 cooled 6 melts of about 97 atoms (starting temperature 4300 to 4500 K) at 94 to 99 K/ps, with its pressure corrected to DFT's, to 45% of their starting temperature, and then to 300 K in a few ps. VASP, in r²SCAN+rVV10 without spin, then relaxed each glass's atoms and volume at 0 K. Springs kept the hot anions from pairing. So fast a quench leaves more disorder than a real glass has, and the composition may really crystallise or unmix.", "cell": "Number 4 of 6. One cell's values scatter about the glass's.", "atoms_in_the_cell": {"Al": 11, "Hf": 28, "N": 29, "O": 29}, "structure": {"method": "A learned potential's quench, last relaxed in r²SCAN+rVV10 by our DFT code.", "cubic_cell_side_angstrom": 10.579, "positions_angstrom": {"Al": [[4.23, 4.42, 1.79], [6.63, 9.29, 10.12], [4.58, 0.83, 9.22], [7.99, 4.51, 5.98], [3.79, 8.69, 8.1], [9.02, 1.88, 7.22], [1.02, 2.54, 1.61], [3.84, 2.13, 3.75], [7.0, 1.76, 5.15], [2.47, 5.01, 4.44], [9.53, 10.0, 5.03]], "Hf": [[4.03, 2.24, 6.59], [0.43, 5.37, 6.55], [7.13, 7.45, 5.64], [4.3, 9.83, 4.76], [9.23, 0.8, 10.13], [8.72, 2.3, 2.97], [4.95, 6.37, 10.21], [9.66, 7.0, 3.67], [7.55, 4.79, 0.91], [1.68, 0.2, 7.15], [10.13, 4.06, 9.29], [0.07, 9.84, 2.23], [7.89, 6.17, 8.48], [1.48, 7.09, 8.99], [1.76, 0.07, 10.17], [6.02, 1.66, 1.39], [7.33, 9.6, 2.83], [6.66, 10.12, 7.49], [1.69, 7.95, 5.36], [0.94, 2.16, 4.63], [2.79, 3.64, 9.22], [2.02, 7.03, 1.98], [4.58, 5.65, 6.81], [9.06, 7.52, 0.56], [6.41, 3.15, 8.59], [9.69, 8.98, 8.05], [4.88, 6.87, 3.06], [4.04, 9.53, 1.67]], "N": [[0.6, 7.31, 7.04], [8.0, 10.06, 9.13], [2.84, 1.52, 8.48], [8.76, 2.47, 8.98], [1.38, 4.81, 8.31], [6.51, 4.99, 9.68], [6.7, 5.55, 6.88], [0.96, 6.34, 4.1], [0.29, 0.94, 1.03], [7.92, 8.04, 7.4], [5.58, 2.13, 10.11], [4.06, 6.85, 8.42], [8.39, 8.65, 4.36], [4.07, 7.55, 1.12], [3.23, 5.49, 2.84], [4.39, 3.87, 7.81], [3.1, 9.24, 6.41], [2.17, 9.1, 8.92], [2.56, 1.14, 5.41], [9.27, 4.81, 7.47], [5.52, 8.8, 3.22], [7.78, 2.78, 1.27], [0.08, 0.27, 8.83], [10.17, 7.77, 9.52], [5.21, 9.57, 8.93], [5.6, 1.31, 7.57], [7.23, 0.92, 3.4], [9.1, 5.42, 10.29], [8.81, 9.55, 1.3]], "O": [[7.52, 2.84, 6.67], [7.91, 3.34, 4.44], [1.2, 3.99, 5.24], [10.49, 3.2, 2.83], [3.67, 0.4, 0.23], [1.91, 9.32, 1.37], [2.24, 2.39, 2.9], [5.36, 6.55, 4.98], [0.01, 7.68, 1.88], [4.02, 0.44, 3.05], [8.23, 0.52, 6.12], [5.75, 5.45, 1.8], [0.0, 1.9, 6.43], [2.83, 6.12, 5.83], [0.09, 9.76, 6.35], [3.76, 3.63, 4.93], [0.33, 8.93, 4.09], [8.38, 6.28, 2.18], [5.9, 9.18, 5.88], [1.21, 3.27, 10.58], [3.86, 4.62, 0.08], [6.97, 7.54, 10.34], [3.12, 8.34, 3.69], [5.22, 1.51, 4.99], [1.65, 6.29, 0.25], [8.62, 5.94, 5.03], [6.08, 10.14, 1.02], [4.8, 2.9, 2.39], [10.06, 0.71, 3.83]]}}, "density": {"method": "The volume that VASP's r²SCAN+rVV10 gave after the learned potential's quench.", "known_error": "It was 4% from the measured density (root mean square) in 45 oxide glasses and dense films.", "g_per_cm3": 8.65}, "thermal_conductivity": {"method": "Calculated by the harmonic theory of Allen and Feldman, in r²SCAN+rVV10 without spin, by our plane-wave PAW DFT code. That relaxed the cell's atoms again at its volume, to 0.003 eV/Å, and found its force constants by perturbation theory, at 500 eV and Γ. They were interpolated to 4×4×4 wavevectors, with the long-ranged forces of the Born charges. A mode's diffusivity sums its couplings to the others by the heat flux, and we gave that sum's delta function a Gaussian's standard deviation of 1.3 meV, which is four spacings of the lower half of the modes. The modes have Bose–Einstein statistics, and the structure is frozen at every temperature. Anharmonicity, the long free paths of sound waves, any electrons' heat and a film's interfaces are left out.", "known_error": "It usually reads low, and it failed its check on films. For about 55 bulk oxide glasses at room temperature, it gave a median 0.8 of the measured value, and 0.65 to 1.1 for eight in ten. About a quarter of those were measured as diffusivities, which we multiplied by our own heat capacities. For 19 oxide and nitride films the median was 0.8 too, but that range was 0.5 to 1.6, and it predicted the changes between one laboratory's films no better than assuming none. In–Zn and In–Ga–Zn oxides read 0.45 to 0.75, and no oxide of Hf or Zr could be checked. Other temperatures are nearly unchecked, and the cold values can be much lower still, as Si₃N₄'s was at 100 K.", "at_300_k_w_per_m_k": 0.75, "along_x_y_and_z_at_300_k_w_per_m_k": [0.741, 0.709, 0.8], "by_temperature_w_per_m_k": {"100 K": 0.355, "150 K": 0.489, "200 K": 0.599, "250 K": 0.685, "300 K": 0.75, "400 K": 0.835, "500 K": 0.884, "600 K": 0.914}}, "dielectric_response": {"method": "Perturbation theory in r²SCAN+rVV10 by our DFT code, on a shifted 2×2×2 mesh, with the ions' part from the harmonic modes at Γ. One soft mode can dominate that part in a cell.", "known_error": "These weren't themselves checked against measurements. In 356 oxide cells both constants were a median 2% above those of a method in VASP, whose static constant erred by about 25% against measured oxides. That one was 1.6 to 1.8 times too high for five of nine films with much La or Zr, and only 0.4 to 0.6 of the four highest measured constants, those of Nb₂O₅, SrTa₂O₆, LaLuO₃ and a bismuth borate.", "electronic_dielectric_constant": 5.46, "static_dielectric_constant": 21.7, "mean_born_charges_e": {"Al": 3.03, "Hf": 4.68, "N": -3.14, "O": -2.53}}, "run_times": ["r²SCAN+rVV10 relaxation, perturbation theory with a field and Allen–Feldman sums in our DFT code (97 atoms): 706 s on 16 vCPUs (AMD EPYC)."]}